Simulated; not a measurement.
{"formula": "CaMgCuGa", "space_group": "C2/m", "property": "orbital make-up of the electronic states", "method": {"name": "r²SCAN, with Löwdin's projections of the states", "program": "our DFT code", "known_error": "In our tests on 61 crystals, our DFT code and VASP agreed within 0.05 eV on a centre and 1 point on a share nine times in ten, but another choice of orbitals often changes a share by 10 to 60% of itself, and typically moves a centre by 0.1 eV, or by 0.3 for an early metal's d and 0.7 for a metal's p."}, "notes": ["Our DFT code projects the states on free atoms' orbitals, made orthogonal by Löwdin's method, and our own script averages over energy, so counts and shares are approximate.", "A shell's centre is the mean energy of the middle 80% of its filled states, over all its element's atoms, and its marks are the means around their 10% and 90% points. Its count includes its share of the bonds, so a formally empty shell has one too.", "Energies are from the Fermi level, and states are counted down to −12 eV, or −17 for Ga 4s and Ga 4p. A shell may have gaps between its marks, so its centre is a mean and needn't be a level. Weight in a distant band can pull a mark far out, and the centre too.", "Densities of states are of both spins, and are converged to about 5%, except beside narrow peaks and in dips. Those at the Fermi level are averaged over about 0.1 eV, so beside a steep edge they take in its tail.", "The rest of the states lies in shells that aren't named, such as most elements' outer s, or in no orbital, as between the atoms. Most metals' empty p shells aren't projected on, so their neighbours' counts and shares take in part of that weight.", "The empty d shell of Ca is projected on for the shares, and not for the counts.", "The d shell of Ca is wide enough to take in part of the neighbours' states, so its weight at the Fermi level can be too high."], "values": {"filled_shells": {"Cu 3d": {"electrons_per_atom": 9.8, "centre_eV": -3.05, "lower_mark_eV": -3.6, "upper_mark_eV": -2.4}, "Ga 4s": {"electrons_per_atom": 1.5, "centre_eV": -6.3, "lower_mark_eV": -8.1, "upper_mark_eV": -2.2}, "Ga 4p": {"electrons_per_atom": 3.3, "centre_eV": -2.03, "lower_mark_eV": -5.1, "upper_mark_eV": -0.4}}, "states_at_the_fermi_level_per_eV_per_atom": 0.35, "mean_states_per_eV_per_atom_in_ranges_from_the_fermi_level": {"−1.5 to 0 eV": 0.45, "−0.3 to 0 eV": 0.41, "0 to 0.3 eV": 0.32, "0 to 1.5 eV": 0.38}, "shares_at_the_fermi_level_percent": {"Ga 4p": 40, "Ca 3d": 24, "Cu 3d": 4, "Ga 4s": 3, "the rest": 29}, "states_at_the_fermi_level_per_eV_per_atom_of_its_element": {"Ca 3d": 0.34, "Cu 3d": 0.055, "Ga 4s": 0.036, "Ga 4p": 0.57}}, "structure": {"cell": {"a": 12.474, "b": 4.393, "c": 6.08, "beta": 94.03}, "sites": [["Ca", "4i", 0.0788, 0, 0.2781], ["Mg", "4i", 0.2151, 0, 0.8166], ["Cu", "4i", 0.3055, 0, 0.436], ["Ga", "4i", 0.4116, 0, 0.1032]], "relaxed_in": "r²SCAN", "starting_structure": "a calculated one from the Open Quantum Materials Database"}, "ground_state": {"method": "r²SCAN", "program": "our DFT code", "energy_above_hull_meV_per_atom": 97, "magnetic_order": "none"}, "notes_on_the_results": {"notes": ["Within 1.5 eV of the Fermi level the density of states, per eV and atom and averaged over about 0.1 eV, is highest (0.56) at the upper end of that range. Within 1.5 eV of the Fermi level it is lowest (0.30) at +0.30 eV."]}, "run_times": {"this_property": ["Our DFT code, r²SCAN single point with density of states, 2 runs (8 atoms, 486 k-points, 2,816-point k-mesh for the density of states): 45 to 67 s each on 16 vCPUs (Intel Xeon).", "Of these, the runs added for the analysis of the shells (methods run: r²SCAN) used 18 vCPU-minutes.", "Of these, the runs added for the analysis of the Fermi level (methods run: r²SCAN) used 12 vCPU-minutes.", "A calculation may also rest on runs that weren't added for it."]}}